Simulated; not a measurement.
{"formula": "Cs3HgMn2Cl9", "space_group": "R-3m", "property": "band gap", "method": {"name": "HSE06, without phonons or spin–orbit coupling, but for the values that name the coupling", "program": "dft", "known_error": "We have no test on such magnets, and in our tests on 44 magnetic insulators of 3d metals HSE06 missed the measured gap by 0.7 eV on average."}, "notes": ["Excitations within a partly filled d shell can absorb light far below this gap.", "That is with the moments along c, and is only an estimate, since a magnet's band edges may be other states in the two methods.", "The remaining notes are on the crystal's structure and ground state.", "r²SCAN+U+rVV10 can choose the wrong magnetic order, or give one to a crystal that really has none."], "structure": {"cell": {"a": 7.252, "c": 27.785}, "sites": [["Cs", "3a", 0, 0, 0], ["Cs", "6c", 0, 0, 0.2207], ["Hg", "3b", 0, 0, 0.5], ["Mn", "6c", 0, 0, 0.3839], ["Cl", "9e", 0.5, 0, 0], ["Cl", "18h", 0.164, 0.836, 0.5606]], "relaxed_in": "r²SCAN+U+rVV10 (U = 1.7 eV on Mn)", "starting_structure": "a calculated one, made by putting other elements into a structure from the Materials Project or the Crystallography Open Database and relaxing it with the learned potential PET-OMat"}, "values": {"band_gap_eV": 3.8, "gap_type": "direct", "valence_top_at": "Γ", "conduction_bottom_at": "Γ", "least_direct_gap_eV": 3.8, "band_gap_with_spin_orbit_eV": 3.78, "sizes_of_the_largest_moments_within_atomic_spheres_μB": {"Mn": 4.48}}, "ground_state": {"method": "r²SCAN+U+rVV10", "program": "dft", "energy_above_hull_meV_per_atom": 9, "band_gap_eV": 2.95, "band_gap_with_spin_orbit_eV": 2.93, "magnetic_order": "antiferromagnetic"}, "notes_on_the_results": {"notes": ["The gap with spin–orbit coupling is HSE06's, less the 0.02 eV that the coupling takes from the gap in r²SCAN+U+rVV10 on this structure."]}, "run_times": {"this_property": ["HSE06 single point with band energies (15 atoms, 25 k-points, bands at 3 k-points, spin-polarised): 1.7 min on 16 vCPUs (Intel Xeon)."]}}